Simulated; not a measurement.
{"formula": "Pd3Sn2Se2", "space_group": "R-3m", "property": "relaxed structure and formation energy", "method": {"name": "r²SCAN", "program": "dft", "known_error": "On compounds other than oxides and halides in our tests, it missed measured formation enthalpies by 0.06 eV per atom and volumes by 1.6% on average. Its competing phases and elements may have used any of our builds. Put on one zero, their energies agreed within 0.13 meV per atom in nine of ten, but about one magnetic run in fifty ended in another state."}, "notes": ["A learned potential took the relaxation's first steps, and DFT finished it. No distortion of lower symmetry was looked for, except any that an order of spins or orbitals brings, so the crystal may be unstable against one.", "The values with spin–orbit coupling rest on a further run, with no atom moved. All the others leave it out.", "The hull is built from a list of measured and predicted phases of these elements, in the same method. Most of those were relaxed by a learned potential and then loosely by DFT, which in a few left the potential's cell as it was.", "In our tests the cohesive energies of 22 transition metals missed by 0.4 eV per atom on average, and a compound carries its elements' errors in proportion.", "The states at the Fermi level are averaged over about 0.1 eV.", "A label such as Sn1 counts that element's sites, in the structure's order.", "The formation energy is relative to fcc Pd (ferromagnetic in r²SCAN, unlike the real metal; the moments lower that metal by about 10 meV per Pd atom), grey Sn and trigonal Se.", "Our list of phases has no other structure of this formula, so none was compared."], "structure": {"cell": {"a": 5.907, "c": 14.176}, "sites": [["Pd", "9d", 0.5, 0, 0.5], ["Sn", "3a", 0, 0, 0], ["Sn", "3b", 0, 0, 0.5], ["Se", "6c", 0, 0, 0.2919]], "relaxed_in": "r²SCAN", "before_relaxation": {"source": "a calculated one from the Alexandria database", "space_group": "R-3m", "cell": {"a": 5.92, "c": 14.372}, "sites": [["Pd", "9d", 0.5, 0, 0.5], ["Sn", "3a", 0, 0, 0], ["Sn", "3b", 0, 0, 0.5], ["Se", "6c", 0, 0, 0.2928]]}}, "values": {"formation_energy_eV_per_atom": -0.393, "energy_above_hull_meV_per_atom": 112, "cohesive_energy_eV_per_atom": 3.8, "band_gap_eV": 0.0, "states_at_fermi_level_per_eV_per_atom": 0.51, "unenhanced_sommerfeld_coefficient_mJ_per_K2_per_mol_of_atoms": 1.2, "density_g_per_cm3": 8.31, "volume_Å3_per_atom": 20.4, "magnetic_order": "none", "formation_energy_with_spin_orbit_eV_per_atom": -0.385, "band_gap_with_spin_orbit_eV": 0.0, "states_at_fermi_level_with_spin_orbit_per_eV_per_atom": 0.52, "dimensions_of_bonding": 3, "is_polar": false, "nearest_neighbours_Å": {"Pd–Se": 2.46, "Pd–Sn": 2.91, "Sn–Se": 2.95}, "neighbours": {"Pd": "2 Se at 2.46 Å (180° apart), 4 Sn (2 at 2.91 and 2 at 2.95 Å) and 4 Pd at 2.95 Å", "Sn1": "6 Pd at 2.91 Å and 6 Se at 3.46 Å [2 more Se at 4.14 Å]", "Sn2": "2 Se at 2.95 Å and 6 Pd at 2.95 Å", "Se": "3 Pd at 2.46 Å and 4 Sn (1 at 2.95 and 3 at 3.46 Å)"}, "lowest_mixture_of_other_formulas": [{"formula": "PdSnSe", "space_group": "Pca2_1", "share_of_atoms": 0.714, "formation_energy_eV_per_atom": -0.521, "structure_is_from": "our own calculations"}, {"formula": "Pd3Sn", "space_group": "Pm-3m", "share_of_atoms": 0.191, "formation_energy_eV_per_atom": -0.5, "structure_is_from": "the Materials Project"}, {"formula": "PdSe", "space_group": "P4_2/m", "share_of_atoms": 0.095, "formation_energy_eV_per_atom": -0.389, "structure_is_from": "the Materials Project"}], "energy_above_that_mixture_meV_per_atom": 112}, "notes_on_the_results": {"notes": ["Through its 6 Se, Sn1 shares edges with 6 Sn, and corners with 6 Sn (Sn–Se–Sn 80°). Through its 2 Se, Sn2 shares corners with 6 Sn (Sn–Se–Sn 80°). That count leaves out Pd.", "The relaxed crystal is itself among the listed phases, one built by analogy with a form of Pd₃Pb₂Se₂.", "No lower state came from starting with parallel spins."]}, "run_times": {"relaxation_and_ground_state": ["The learned potential PET-MAD, first guess at the structure, which DFT may not use (7 atoms): 9 s on 4 vCPUs (Intel Xeon).", "r²SCAN single point, 5 runs (7 atoms): from 12 s (6×6×6 k-mesh, light settings) to 26 s (676 k-points) on 4 vCPUs (Intel Xeon), summing to 98 s.", "r²SCAN relaxation (7 atoms, 7×7×7 k-mesh, 5 steps): 23 s on 4 vCPUs (Intel Xeon).", "r²SCAN single point with band energies (7 atoms, 7×7×7 k-mesh, bands at 162 k-points): 44 s on 4 vCPUs (Intel Xeon).", "r²SCAN single point with density of states (7 atoms, 5×5×5 k-mesh, 10×10×10 k-mesh for the density of states): 25 s on 4 vCPUs (Intel Xeon).", "r²SCAN+SOC single point with density of states (7 atoms, 5×5×5 k-mesh, 10×10×10 k-mesh for the density of states): 17 s on 16 vCPUs (Intel Xeon).", "Together these used 18 vCPU-minutes."]}}